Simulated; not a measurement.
{"formula": "LaPdO3", "space_group": "Pnma", "property": "surface energy and work function", "of": {"face": "(0 1 0)", "terminations": ["half a plane of O, with Pd at 0.38 Å beneath it as cut", "half a plane of O, with LaO at 1.57 Å beneath it as cut"]}, "method": {"name": "r²SCAN on a slab", "program": "dft", "known_error": "In our r²SCAN tests, work functions were 0.2 eV too low on average and up to 0.7 (37 faces of 16 crystals), and five elements' mean surface energies within 21% of measurement; compounds' are untested."}, "notes": ["The surface stress is rough: in our test on one face of a metal, it went from 0.8 to 1.9 N/m with the mesh and the thickness.", "The cut leaves half of one plane on each side, and a face that ends in a whole plane can have very different values.", "The cut breaks 15.0 La–O (2.45 to 2.75 Å) and 12.0 Pd–O (2.04 to 2.12 Å) bonds per nm², for the two new faces together.", "The slab's two sides differ, so its energy and stress are their means, and any pair of numbers is in the order of the terminations.", "The slab is bare and stoichiometric. A learned potential (PET-OMat) chose its cut and starting positions, from which r²SCAN relaxed it, with its middle held. A reconstruction may have been missed, and no other thickness was tried."], "structure": {"cell": {"a": 5.919, "b": 7.805, "c": 5.632}, "sites": [["La", "4c", 0.0633, 0.25, 0.4833], ["Pd", "4a", 0, 0, 0], ["O", "4c", 0.467, 0.25, 0.6017], ["O", "8d", 0.2031, 0.5482, 0.6996]], "relaxed_in": "r²SCAN", "starting_structure": "a measured one from the Crystallography Open Database", "slab": {"atoms": 80, "thickness_A": 15.6, "surface_cell": {"a": 5.92, "b": 11.26, "gamma": 90.0}}}, "values": {"mean_surface_energy_J_per_m2": 1.48, "work_function_eV": [5.36, 5.33], "mean_tensile_surface_stress_averaged_over_directions_N_per_m": 1.4, "outer_atoms_move_out_from_slab_middle_A": [{"O": 0.05}, {"O": -0.28}]}, "ground_state": {"method": "r²SCAN", "program": "dft", "energy_above_hull_meV_per_atom": 41, "magnetic_order": "none"}, "notes_on_the_results": {"notes": ["Another cut of this face gives 1.5 J/m², as the mean of its two sides."]}, "run_times": {"this_property": ["The learned potential PET-OMat, first guess at the structure, which DFT may not use (20 atoms): 10 s on 4 vCPUs (AMD EPYC).", "The learned potential PET-OMat, screening and relaxations of candidate slabs, 4 runs: from 82 s (at most 112 atoms, 1 face) to 6.9 min (at most 112 atoms, 12 faces) on 16 vCPUs, summing to 13 min.", "r²SCAN relaxation in a fixed cell, 4 runs (cell with vacuum): from 44 s (40 atoms, 35 k-points, 6 steps) to 3.9 min (80 atoms, 28 k-points, 9 steps) on 16 vCPUs (AMD EPYC), summing to 6.9 min.", "r²SCAN single point, 8 runs: from 25 s (20 atoms, 840 k-points) to 3.5 min (80 atoms, 50 k-points, cell with vacuum) on 16 vCPUs (AMD EPYC), summing to 8.8 min.", "r²SCAN single point with band energies, 2 runs (40 atoms, 70 k-points, bands at 22 k-points, cell with vacuum): 69 to 75 s each on 16 vCPUs.", "Together these used 8.2 vCPU-hours.", "These runs were for 4 cuts of its faces together."]}}